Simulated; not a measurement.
{"formula": "V5GaC2", "space_group": "Immm", "property": "optical response and colour of a metal", "method": {"name": "r²SCAN", "program": "dft", "known_error": "In our tests on 21 metals, its reflectance near 633 nm missed the measured one by 4 percentage points in the median, but by 19 to 28 in copper, TiN and AuAl₂, and in an earlier test by 38 in VN."}, "notes": ["The spectrum is that of independent particles, without local fields or spin–orbit coupling. The free electrons' damping isn't calculated, but taken as 0.1 eV. The transitions between bands are smeared by 0.1 eV, and their lifetimes, which would smooth peaks and dips, are left out.", "A reflectance is a flat surface's at normal incidence, and the colour is that of its mirror reflection in daylight. They and ε are means over polarisations. The film is free-standing and has that mean ε, and the sunlight is AM1.5G. The sphere is far smaller than the wavelength, and a value for a range is a mean over photon energy.", "The lowest plasmon is taken as the first energy at which ε₁ rises through zero with an ε₂ under 2, or under 5 if that zero is sharp. The strongest peak of energy loss can lie far higher. Over 8 eV ε₁ often grazes zero, so the plasmon can be many eV wide, and another zero could have counted. Its energy hasn't been tested against measurement."], "values": {"unscreened_plasma_energy_of_free_electrons_eV": 3.23, "least_unscreened_plasma_energy_over_polarisations_eV": 2.48, "polarisation_of_plasmon_and_onset": "along b", "lowest_plasmon_eV": 22.05, "interband_onset_eV": null, "reflectance_percent": {"450 nm": 53, "550 nm": 53, "633 nm": 55, "650 nm": 56}, "permittivity_at_633_nm": {"ε1": 1.2, "ε2": 24}, "interband_ε2": {"0.5 eV": 75, "0.75 eV": 58, "1 eV": 40, "1.25 eV": 33, "1.5 eV": 27, "2 eV": 23, "3 eV": 15, "5 eV": 11}, "colour_CIELAB": {"L*": 78, "a*": 1, "b*": 1, "C*": 2}, "sunlight_absorbed_by_an_opaque_piece_percent": 42, "daylight_through_a_10_nm_film_percent": 21, "width_of_hyperbolic_range_eV": 0.0, "absorption_of_a_small_sphere_in_water_um2_per_um3": {"400 to 700 nm": 13, "700 to 1350 nm": 4.7}, "mean_interband_ε2_from_800_to_2500_nm": 45}, "structure": {"cell": {"a": 3.057, "b": 5.385, "c": 10.996}, "sites": [["V", "2a", 0, 0, 0], ["V", "8l", 0, 0.2542, 0.3475], ["Ga", "2d", 0.5, 0, 0.5], ["C", "4i", 0, 0, 0.1978]], "relaxed_in": "r²SCAN", "starting_structure": "a calculated one from the Alexandria database"}, "ground_state": {"method": "r²SCAN", "program": "dft", "energy_above_hull_meV_per_atom": 48, "magnetic_order": "none"}, "notes_on_the_results": {"notes": ["The free electrons' plasma energy is 3.23 eV (3.5 along a, 3.6 along b and 2.5 along c). The plasmon is given for light polarised along b, where the crystal conducts best. That polarisation's ε₁ first rises through zero at 1.08 eV, but with an ε₂ of 36 that is too damped to count as a plasmon. The lowest zero that is sharp, or has little loss, is the plasmon at 22.05 eV.", "For light polarised along b, the ε₂ of the transitions between bands is already over 1 at 0.3 eV, the lowest energy that is looked at, so no onset is given. A clear window, in which it stays under 1 just above the plasmon, is looked for only where the plasmon lies under 5 eV.", "At 633 nm, by axis, ε is 0.25 + 25i along a, 4.1 + 19i along b and −0.72 + 28i along c. Depending on the polarisation, it reflects 57% along a, 50% along b and 60% along c, a contrast of 10 points.", "The absorption of a small sphere of it in water has no strong, clear peak between 0.5 and 5 eV, but rises to 43 μm² per μm³ by 5 eV. The sphere's plasmon needs ε₁ near −3.5 and a small ε₂.", "From 3.81 eV to 5.90 eV, ε₁ is negative for one polarisation and positive for another, and that is the widest of several such stretches. But to count as hyperbolic it has to be larger in size than ε₂ in both, and no such range is 0.05 eV wide. Within that stretch it comes nearest at 5.20 eV, where ε is 0.82 + 11i along a, −4.4 + 10i along b and 1.9 + 9.7i along c."]}, "run_times": {"this_property": ["r²SCAN single point with independent-particle optics (8 atoms, 648 k-points, 56 empty bands): 12 min on 4 vCPUs (AMD EPYC)."]}}